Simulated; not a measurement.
{"title": "Selective deposition: H₂ [hydrogen] on what Mo(MeCp)(CO)₂(NO) [dicarbonyl(methylcyclopentadienyl)(nitrosyl)molybdenum] leaves on amorphous Al₂O₃ with 7.2 OH per nm²", "notation": "A star marks what is bound to the surface. MeCp is methylcyclopentadienyl, CO is carbonyl and NO is nitrosyl. Where an atom is called the face's, it may be the fragment's.", "series": [{"series": "Selective deposition: H₂ [hydrogen] on what Mo(MeCp)(CO)₂(NO) [dicarbonyl(methylcyclopentadienyl)(nitrosyl)molybdenum] leaves on each surface", "what_changes": "the surface"}, {"series": "Selective deposition: H₂ [hydrogen] on what each precursor leaves on amorphous Al₂O₃ with 7.2 OH per nm²", "what_changes": "the precursor"}, {"series": "Selective deposition: each co-reactant on what Mo(MeCp)(CO)₂(NO) [dicarbonyl(methylcyclopentadienyl)(nitrosyl)molybdenum] leaves on amorphous Al₂O₃ with 7.2 OH per nm²", "what_changes": "the co-reactant"}], "method": {"slab": "The slab was cut from a glass that the learned potential PET-MAD-S 1.6 quenched from the melt, and that r²SCAN+rVV10 relaxed to zero stress. Its lower part is held, and carries three split water molecules. That potential placed the water, and annealed the slab, and r²SCAN+rVV10 then chose among several forms. It carries the product of the fastest first reaction that was found, Mo(MeCp)(CO)₂(NO) → Mo(MeCp)(CO)(NO)* + CO. For this record DFT relaxed all but the 52 held atoms of the slab's 129 (Al₃₆MoC₇H₂₁NO₆₃), in a periodic cell of 10.36 by 10.70 Å at 90° (1.11 nm²) that is 30 Å high.", "dft": "Plane-wave PAW DFT, with a cutoff of 540 eV (around which the plane waves fade out), the Γ point alone, Gaussian smearing of 0.01 eV and a dipole correction. Each gas is one molecule in a box, at the same cutoff. Structures were converged on r²SCAN+rVV10's own forces, to 0.03 eV/Å unless a doubt says otherwise, by our optimiser, in which a learned potential only chooses the next point. Each energy is then a single point with a search for lower electronic states, magnetic ones included. The values in HSE06-D3(BJ), optB88-vdW, rev-vdW-DF2 and ωB97M-V are such single points on r²SCAN+rVV10's structures, and not those methods' own minima or saddles.", "search_for_poses": "The bound state is the lowest unreacted one that the searches for reactions met, so only places near the reacting sites were tried.", "search_for_reactions": "The sorts of reaction were chosen by rule, from the molecule's groups and the face's sites. Each was searched with the potential PET-MAD (PET-MAD-S 1.6, learned from r²SCAN without spin), with D3(BJ) added, from many docked starts at a few sites of each kind, by climbing from half-made bonds and by driving them. A second search with a learned potential proposed further paths. DFT followed the likeliest paths of the likeliest sorts, going by their tops and by how firmly their products are held. A product is its own path's, and a lower one may lie at another site. A saddle has a negative curvature in DFT, and was followed down on both sides. No barrier was searched for between the gas, the bound state and a path's own start. A lower path, or another reaction altogether, may exist.", "warnings": "The optimiser's points go through the program's interface for dynamics, which can warn of a trajectory's energy whenever the search jumps to an unrelated structure. A real change of electronic state at a given structure shows against its single point, and is then listed as a doubt.", "states": "All of these are r²SCAN+rVV10's, unless a key names another method. An atom's number is its place in the cell, and a bonded neighbour is any atom within about 1.3 times the sum of the covalent radii, which at a saddle can be a mere contact. Energies count from the surface before the step, with any arriving gas far away. An imaginary wavenumber is from DFT's curvature along a direction that the optimiser's model gave, so its size is a lower limit. A slab's gap and edges are those of the whole thin slab at its k-points, surface states and underside included, so they aren't the material's own. Where a molecule has no bound empty level, its LUMO is a state of its box. The dipole is the whole cell's, and is positive where its positive end is on top. Lists of vibrations hold the other atoms still, and so can give a smaller imaginary one. Positions are those of the molecule and the atoms that hold it, with the vacuum along +z."}, "known_errors": ["This method's transition states missed our check against measurements: r²SCAN+rVV10 put 18 of 19, mostly of small molecules on silicon and metals, lower against the gas than experiments do, and was off by 0.38 eV on average (76% of their mean size, or 3.7 decades in a rate at 250 °C), and rev-vdW-DF2 by 0.30 eV (59%). A second check judged r²SCAN+rVV10's mean errors by pass marks that we fixed beforehand. Its measurements are mostly of small molecules, and its desorptions mostly of weakly bound ones, near 200 K. The 55 free-energy barriers to desorption from metals were 22% off, mostly too high, which passes, but is no better than guessing one value for all (rev-vdW-DF2 was 30% off, mostly too low, and misses). Without Au and Ag r²SCAN+rVV10's error is 32%, which would miss. The 31 on bare oxides and graphite were 18% off, which passes (rev-vdW-DF2 was 29% off, and misses). The 20 prefactors of desorption were 1.5 decades off, mostly too high, which only just passes, but is no better than guessing one value for all. The 16 free-energy barriers to a first reaction on metals were 26% off, mostly too low, which misses (rev-vdW-DF2 was 26% off, mostly too low, and misses). The 14 free-energy barriers to a layer's decomposition on metals were 51% off, mostly too high, which misses, and is no better than guessing one value for all (rev-vdW-DF2 was 50% off, and misses). The worst was four times too high, in a perfect layer that left its fragments no free site, and 3 more layers gave no value. The 10 chances that a precursor reacts at a collision were 4.2 decades off, too high in 8, which misses, and is no better than guessing one value for all (rev-vdW-DF2 was 4.0 decades off, too high in 8, and misses). About half of those references are our estimates from the dose that saturates a face, whereas the calculation is for its best site. The 12 chances that H₂ or CH₄ reacts at a collision with a metal were 1.6 decades off, too high in 12, which passes (rev-vdW-DF2 was 1.0 decades off, too high in 10, and passes). The 43 full layers' densities were 27% off, which misses. On metals the outcome was right for 42 of 43 molecules that react on heating, and 18 of 27 that leave whole, which misses. Another 5 of its slowest cases hadn't ended. No rate was checked for a precursor of Mo, Ru or Hf, on a native oxide, or for any precursor on a layer.", "In r²SCAN+rVV10, 39 bound states moved by 0.02 eV on average (1% of the binding), and by 0.2 eV at most. The tops of 34 fastest reactions moved by 0.11 eV (11% of the barrier): four were lower by 0.1 to 0.5 eV, and three were higher, the worst by 0.8 and 1.2 eV. Once a slower reaction's top fell by 0.5 eV, which made it the fastest. Both searches share their potentials and their rules for sites, so they can miss the same path.", "Outside the rates, energies are electronic ones, extrapolated to no smearing, with no zero-point, thermal or entropy terms and no spin–orbit coupling. They hold for this slab and coverage, and the slab's size wasn't varied for this case.", "The face is one ideal slab, without steps, defects or impurities other than any that its description names, and it carries one such molecule in each cell.", "These are calculated steps on ideal slabs, and no forecast of whether or where a film grows, even where the methods agree. A rule that we built on such steps called 22 of 50 published cases of selective deposition rightly (44%), where always saying “no selectivity” gets 25.", "The Al₂O₃ slab isn't in its lowest form. The values here count from the slab as it was prepared, unless they say otherwise."], "doubts": ["This is one patch of 1.1 nm² of one glass, whose sites differ from each other and from other patches'."], "binding": {"value": {"quantity": "adsorption energy, which is negative where it binds. With its sign turned it's the barrier to desorption, if none lies in the way of adsorption", "eV": {"r²SCAN+rVV10": -0.12, "HSE06-D3(BJ)": -0.13, "optB88-vdW": -0.15, "rev-vdW-DF2": -0.11, "ωB97M-V": -0.14}, "agreement": "The slab's 5 methods with dispersion agree on the sign, and span 0.04 eV, or 33% of r²SCAN+rVV10's value."}, "held_by": "no bond or hydrogen bond, going by distances", "shortest_distances_Å": {"its H to the face's Al": 3.09}, "states": {"the surface alone": {"bonded_neighbours_Å": {"Al68": "O52 1.74, O69 1.74, O53 1.76, O86 1.85", "H107": "O106 0.96"}, "bader_charges_e": {"Al68": 2.57, "H107": 0.6}, "gap_eV": {"r²SCAN+rVV10": 2.46, "HSE06-D3(BJ)": 3.38}, "band_edges_from_the_vacuum_eV": {"r²SCAN+rVV10": {"highest_filled": -4.5, "lowest_empty": -2.04}, "HSE06-D3(BJ)": {"highest_filled": -5.04, "lowest_empty": -1.65}}, "dipole_e_Å": 0.11}, "the free molecule": {"bonded_neighbours_Å": {"H130": "H131 0.74"}, "bader_charges_e": {"H130": 0.0}, "homo_lumo_gap_eV": {"r²SCAN+rVV10": 10.91, "HSE06-D3(BJ)": 11.49}}, "the bound molecule": {"bonded_neighbours_Å": {"Al68": "O52 1.73, O69 1.74, O53 1.76, O86 1.85", "H107": "O106 0.96", "H130": "H131 0.75"}, "bader_charges_e": {"Al68": 2.57, "H107": 0.6, "H130": -0.02, "sum over the atoms from the gas": 0.0}, "gap_eV": {"r²SCAN+rVV10": 2.46, "HSE06-D3(BJ)": 3.38}, "dipole_e_Å": 0.12}}, "vibrations": {"method": "r²SCAN+rVV10, harmonic, with imaginary wavenumbers written as negative", "moving_atoms": "H2", "zero_point_energy_less_the_reactants_eV": 0.06, "wavenumbers_per_cm": [4348, 328, 308, 244, 152, 72]}, "positions_Å": "O52 12.68 1.43 13.32; O53 14.88 3.56 12.76; Al68 13.87 2.59 13.83; O69 12.96 3.72 14.80; O86 15.46 1.91 14.50; O106 10.14 2.70 17.24; H107 11.03 3.04 17.06; H130 12.85 1.48 16.53; H131 12.54 0.82 16.69"}, "reactions": [{"sort": "displacement of the whole fragment from the face", "equation": "Mo(MeCp)(CO)(NO)* + H₂ → Mo(MeCp)(CO)(NO)(H₂), which leaves the face", "reacting_bonds": {"where_the_path's_search_began": "at the grafted Mo", "bonds_to_form": ["Mo112–H131"], "bonds_to_break": ["Mo112–O106"], "pairs_that_the_search_drew_together": ["Mo112–H130"], "bonds_free_to_break_or_stay": ["H130–H131"]}, "outcome": "One saddle was found on the path. DFT relaxed another start at this site to a minimum with the by-product still adsorbed, and that gives the products on the surface. No way to it was joined.", "doubts": ["Some of these results are doubtful; see the notes after them."], "values": [{"quantity": "barrier, from the bound molecule to the highest saddle", "eV": {"r²SCAN+rVV10": 0.8, "HSE06-D3(BJ)": 0.87, "optB88-vdW": 0.92, "rev-vdW-DF2": 0.88, "ωB97M-V": 0.95}, "agreement": "The slab's 5 methods with dispersion span 0.15 eV, or 19% of r²SCAN+rVV10's value."}, {"quantity": "energy of the highest saddle, from the reactants apart", "eV": {"r²SCAN+rVV10": 0.68, "HSE06-D3(BJ)": 0.74, "optB88-vdW": 0.77, "rev-vdW-DF2": 0.77, "ωB97M-V": 0.81}, "agreement": "The slab's 5 methods with dispersion agree on the sign, and span 0.13 eV, or 19% of r²SCAN+rVV10's value."}, {"quantity": "reaction energy with all the products on the surface, from the reactants apart", "eV": {"r²SCAN+rVV10": 0.17, "HSE06-D3(BJ)": 0.13, "optB88-vdW": 0.2, "rev-vdW-DF2": 0.18, "ωB97M-V": 0.24}, "agreement": "The slab's 5 methods with dispersion agree on the sign, and span 0.11 eV, or 65% of r²SCAN+rVV10's value."}, {"quantity": "reaction energy with the by-product in the gas, from the reactants apart", "eV": {"r²SCAN+rVV10": 1.32, "HSE06-D3(BJ)": 1.31, "optB88-vdW": 1.41, "rev-vdW-DF2": 1.14, "ωB97M-V": 1.5}, "agreement": "The slab's 5 methods with dispersion agree on the sign, and span 0.36 eV, or 27% of r²SCAN+rVV10's value."}, {"quantity": "desorption energy of the by-product, which includes the surface's relaxation afterwards, with no barrier searched for", "eV": {"r²SCAN+rVV10": 1.15, "HSE06-D3(BJ)": 1.17, "optB88-vdW": 1.2, "rev-vdW-DF2": 0.97, "ωB97M-V": 1.26}, "agreement": "The slab's 5 methods with dispersion agree on the sign, and span 0.29 eV, or 25% of r²SCAN+rVV10's value."}], "states": [{"state": "the path's start", "is": "a minimum", "energy_eV": 0.63, "lengths_Å": {"Mo112–H131": 1.83, "Mo112–O106": 2.27, "Mo112–H130": 1.82, "H130–H131": 0.85}}, {"state": "the saddle", "is": "a saddle", "energy_eV": 0.68, "lengths_Å": {"Mo112–H131": 1.75, "Mo112–O106": 2.61, "Mo112–H130": 1.75, "H130–H131": 0.92}, "angles_deg": {"O106–Mo112–H131": 168, "H130–H131–Mo112": 75}, "imaginary_wavenumber_per_cm": 28, "bonded_neighbours_Å": {"O106": "H107 0.96, Al75 1.76", "Mo112": "H131 1.75, H130 1.75, N128 1.78, C126 1.97, C117 2.39, C118 2.40, C113 2.47, C116 2.51, C114 2.60", "H130": "H131 0.92, Mo112 1.75", "H131": "H130 0.92, Mo112 1.75"}, "bader_charges_e": {"O106": -1.4, "Mo112": 1.6, "H130": -0.02, "H131": -0.07}, "gap_eV": {"r²SCAN+rVV10": 2.46, "HSE06-D3(BJ)": 3.3}, "dipole_e_Å": 0.36}, {"state": "the path's end", "is": "a minimum", "energy_eV": 0.33, "lengths_Å": {"Mo112–H131": 1.79, "Mo112–O106": 3.97, "Mo112–H130": 1.8, "H130–H131": 0.91}, "bonded_neighbours_Å": {"O106": "H107 0.96, Al75 1.74", "Mo112": "N128 1.77, H131 1.79, H130 1.80, C126 1.99, C116 2.33, C114 2.35, C113 2.37, C117 2.37, C118 2.39", "H130": "H131 0.91, Mo112 1.80", "H131": "H130 0.91, Mo112 1.79"}, "bader_charges_e": {"O106": -1.42, "Mo112": 1.51, "H130": -0.05, "H131": -0.09}, "gap_eV": {"r²SCAN+rVV10": 3.13, "HSE06-D3(BJ)": 4.0}, "dipole_e_Å": 0.54}, {"state": "the surface after the step", "is": "a minimum", "bonded_neighbours_Å": {"O106": "H107 0.96, Al75 1.71"}, "bader_charges_e": {"O106": -1.44}, "gap_eV": {"r²SCAN+rVV10": 4.59, "HSE06-D3(BJ)": 5.69}, "band_edges_from_the_vacuum_eV": {"r²SCAN+rVV10": {"highest_filled": -6.72, "lowest_empty": -2.13}, "HSE06-D3(BJ)": {"highest_filled": -7.6, "lowest_empty": -1.91}}, "dipole_e_Å": -0.24}, {"state": "the leaving gas", "is": "a molecule of MoC₇H₉NO₂", "lengths_Å": {"Mo112–H131": 1.79, "Mo112–H130": 1.81, "H130–H131": 0.91}, "bonded_neighbours_Å": {"Mo112": "H131 1.79, H130 1.81, N128 1.80, C126 1.97, C116 2.33, C114 2.35, C117 2.37, C113 2.38, C118 2.39", "H130": "H131 0.91, Mo112 1.81", "H131": "H130 0.91, Mo112 1.79"}, "bader_charges_e": {"Mo112": 1.42, "H130": -0.05, "H131": -0.1}, "homo_lumo_gap_eV": {"r²SCAN+rVV10": 3.28, "HSE06-D3(BJ)": 4.11}}, {"state": "the products together on the surface", "bonded_neighbours_Å": {"O106": "H107 0.96, Al75 1.73", "Mo112": "N128 1.78, H130 1.80, H131 1.81, C126 1.96, C113 2.35, C116 2.36, C117 2.36, C118 2.37, C114 2.37", "H130": "H131 0.90, Mo112 1.80", "H131": "H130 0.90, Mo112 1.81"}, "bader_charges_e": {"O106": -1.42, "Mo112": 1.52, "H130": -0.08, "H131": -0.05}, "gap_eV": {"r²SCAN+rVV10": 3.2, "HSE06-D3(BJ)": 4.03}, "dipole_e_Å": 0.4}], "vibrations_at_its_top": {"method": "r²SCAN+rVV10, harmonic, with imaginary wavenumbers written as negative", "moving_atoms": "C7H10MoNO3", "zero_point_energy_less_the_reactants_eV": 0.16, "wavenumbers_per_cm": [3841, 3235, 3222, 3212, 3207, 3128, 3081, 3008, 2363, 2019, 1909, 1532, 1525, 1489, 1477, 1425, 1409, 1398, 1373, 1255, 1251, 1085, 1062, 1059, 1048, 1036, 1004, 947, 921, 865, 854, 833, 825, 798, 794, 734, 668, 650, 637, 618, 615, 602, 582, 485, 461, 443, 395, 370, 344, 337, 301, 288, 273, 239, 200, 184, 164, 142, 108, 90, 72, 71, 50, 42, 26, -38]}, "positions_Å": {"the saddle": "Al75 9.18 2.53 15.81; Al89 7.61 5.61 15.35; O106 10.10 2.68 17.30; H107 11.01 2.98 17.19; Mo112 9.27 4.32 19.15; C113 8.86 2.51 20.79; C114 9.94 1.97 20.04; C115 9.91 0.66 19.33; C116 11.03 2.85 20.17; C117 10.65 3.91 21.06; C118 9.32 3.67 21.46; H119 7.88 2.06 20.89; H120 8.98 0.55 18.77; H121 9.95 -0.15 20.06; H122 10.74 0.56 18.64; H123 12.00 2.73 19.71; H124 11.30 4.70 21.41; H125 8.74 4.27 22.15; C126 10.59 5.48 18.26; O127 11.40 6.15 17.80; N128 8.04 4.80 17.95; O129 7.18 5.37 17.28; H130 9.14 5.92 19.86; H131 8.42 5.45 20.18", "the surface after the step": "Al75 9.17 2.51 15.86; O106 10.12 2.46 17.29; H107 10.68 3.20 17.54"}, "notes_on_the_results": {"doubts": ["The path's start lies 0.73 eV above the adsorbed complex. No path up to it was converged, so a higher saddle may lie there.", "Another proposed path, which might be lower, came to nothing in DFT. The path has a hump, at which no saddle was found."]}}, {"sort": "transfer of its hydrogen to the fragment's MeCp", "equation": "Mo(MeCp)(CO)(NO)* + H₂ → MoH(CO)(NO)* + MeCpH", "reacting_bonds": {"where_the_path's_search_began": "at the grafted Mo, with the molecule's hydrogen going straight to the MeCp", "bonds_to_form": ["H131–C116", "Mo112–H130"], "bonds_to_break": ["H130–H131"], "bonds_free_to_break_or_stay": ["Mo112–C113", "Mo112–C114", "Mo112–C116", "Mo112–C117", "Mo112–C118"]}, "outcome": "Two saddles were found on the path.", "values": [{"quantity": "barrier, from the bound molecule to the highest saddle", "eV": {"r²SCAN+rVV10": 1.45, "HSE06-D3(BJ)": 1.48, "optB88-vdW": 1.45, "rev-vdW-DF2": 1.36, "ωB97M-V": 1.7}, "agreement": "The slab's 5 methods with dispersion span 0.34 eV, or 23% of r²SCAN+rVV10's value."}, {"quantity": "energy of the highest saddle, from the reactants apart", "eV": {"r²SCAN+rVV10": 1.33, "HSE06-D3(BJ)": 1.35, "optB88-vdW": 1.3, "rev-vdW-DF2": 1.25, "ωB97M-V": 1.56}, "agreement": "The slab's 5 methods with dispersion agree on the sign, and span 0.31 eV, or 23% of r²SCAN+rVV10's value."}, {"quantity": "reaction energy with all the products on the surface, from the reactants apart", "eV": {"r²SCAN+rVV10": 1.11, "HSE06-D3(BJ)": 1.12, "optB88-vdW": 1.08, "rev-vdW-DF2": 1.08, "ωB97M-V": 1.26}, "agreement": "The slab's 5 methods with dispersion agree on the sign, and span 0.18 eV, or 16% of r²SCAN+rVV10's value."}, {"quantity": "reaction energy with the by-product in the gas, from the reactants apart", "eV": {"r²SCAN+rVV10": 2.13, "HSE06-D3(BJ)": 2.03, "optB88-vdW": 2.14, "rev-vdW-DF2": 2.11, "ωB97M-V": 2.14}, "agreement": "The slab's 5 methods with dispersion agree on the sign, and span 0.11 eV, or 5% of r²SCAN+rVV10's value."}, {"quantity": "desorption energy of the by-product, which includes the surface's relaxation afterwards, with no barrier searched for", "eV": {"r²SCAN+rVV10": 1.02, "HSE06-D3(BJ)": 0.9, "optB88-vdW": 1.07, "rev-vdW-DF2": 1.04, "ωB97M-V": 0.88}, "agreement": "The slab's 5 methods with dispersion agree on the sign, and span 0.19 eV, or 19% of r²SCAN+rVV10's value."}], "notes": ["Where two minima follow each other on the path, the saddle between them wasn't located. They can differ in conformation or in bonding."], "states": [{"state": "saddle 2", "is": "a saddle", "energy_eV": 1.33, "lengths_Å": {"H131–C116": 1.5, "Mo112–H130": 1.69, "H130–H131": 1.78, "Mo112–C113": 2.34, "Mo112–C114": 2.32, "Mo112–C116": 2.28, "Mo112–C117": 2.34, "Mo112–C118": 2.37}, "angles_deg": {"H130–H131–C116": 113, "Mo112–C116–H131": 52, "H131–H130–Mo112": 62, "C113–Mo112–H130": 134, "C114–Mo112–H130": 123, "C116–Mo112–H130": 86, "C117–Mo112–H130": 75, "C118–Mo112–H130": 102}, "imaginary_wavenumber_per_cm": 891, "bonded_neighbours_Å": {"Mo112": "H130 1.69, H131 1.80, N128 1.80, C126 1.97, C116 2.28, C114 2.32, C113 2.34, C117 2.34, C118 2.37", "C113": "H119 1.08, C114 1.41, C118 1.43, Mo112 2.34", "C114": "C113 1.41, C116 1.47, C115 1.49, Mo112 2.32", "C116": "H123 1.08, C117 1.47, C114 1.47, Mo112 2.28", "C117": "H124 1.08, C118 1.40, C116 1.47, Mo112 2.34", "C118": "H125 1.09, C117 1.40, C113 1.43, Mo112 2.37", "H130": "Mo112 1.69", "H131": "Mo112 1.80"}, "bader_charges_e": {"Mo112": 1.54, "C113": -0.13, "C114": -0.12, "C116": -0.15, "C117": -0.13, "C118": -0.12, "H130": -0.27, "H131": -0.04}, "gap_eV": {"r²SCAN+rVV10": 2.71, "HSE06-D3(BJ)": 3.5}, "dipole_e_Å": 0.33, "other_bonds_since_the_reactants": "O106–Mo112 parted"}, {"state": "the path's end", "is": "a minimum", "energy_eV": 1.11, "lengths_Å": {"H131–C116": 1.14, "Mo112–H130": 1.7, "H130–H131": 2.3, "Mo112–C113": 2.38, "Mo112–C114": 2.32, "Mo112–C116": 2.36, "Mo112–C117": 2.34, "Mo112–C118": 2.41}, "bonded_neighbours_Å": {"Mo112": "H130 1.70, N128 1.76, C126 1.96, C114 2.32, C117 2.34, C116 2.36, C113 2.38, C118 2.41", "C113": "H119 1.08, C114 1.40, C118 1.44, Mo112 2.38", "C114": "C113 1.40, C115 1.49, C116 1.52, Mo112 2.32", "C116": "H123 1.09, H131 1.14, C117 1.51, C114 1.52, Mo112 2.36", "C117": "H124 1.08, C118 1.39, C116 1.51, Mo112 2.34", "C118": "H125 1.09, C117 1.39, C113 1.44, Mo112 2.41", "H130": "Mo112 1.70", "H131": "C116 1.14"}, "bader_charges_e": {"Mo112": 1.54, "C113": -0.11, "C114": -0.14, "C116": -0.11, "C117": -0.16, "C118": -0.11, "H130": -0.34, "H131": 0.02}, "gap_eV": {"r²SCAN+rVV10": 2.48, "HSE06-D3(BJ)": 3.23}, "dipole_e_Å": 0.32, "other_bonds_since_the_reactants": "O106–Mo112 parted"}, {"state": "the surface after the step", "is": "a minimum", "lengths_Å": {"Mo112–H130": 1.69}, "bonded_neighbours_Å": {"Mo112": "H130 1.69, N128 1.74, C126 1.91, O106 2.08", "H130": "Mo112 1.69"}, "bader_charges_e": {"Mo112": 1.62, "H130": -0.35}, "gap_eV": {"r²SCAN+rVV10": 2.09, "HSE06-D3(BJ)": 3.12}, "band_edges_from_the_vacuum_eV": {"r²SCAN+rVV10": {"highest_filled": -5.28, "lowest_empty": -3.19}, "HSE06-D3(BJ)": {"highest_filled": -5.91, "lowest_empty": -2.8}}, "dipole_e_Å": -0.68}], "notes_on_the_results": {"doubts": ["At its path's end the fragment's metal has lost its last bond to the face, which the equation doesn't show."]}}], "rates": {"about": "Rates are by transition-state theory, from each named method's energies on r²SCAN+rVV10's structures, with a value for each temperature. The spread is the range of the methods' logarithms. rev-vdW-DF2 and optB88-vdW are close kin, so their agreement shows little. Gases are ideal, with their translation, rigid rotation, symmetry number and spin. Calculated vibrations are r²SCAN+rVV10's harmonic ones, of the whole molecule and of the surface's light atoms that it engages. A small imaginary one counts as real, and any under 50 cm⁻¹ is raised to that. Every site is taken to cover 0.2 nm², to match the calculated one, to ignore its neighbours and to trap each molecule that strikes it while it's empty. Desorption follows from that by detailed balance. “At once” marks a constant over kT/h, about 10¹³ s⁻¹, where this theory fails and no spread is given. A reaction's rate is how fast an unreacted site is converted for good, if that were its only reaction. A product can fall back until its by-product leaves, or until a further step uses it up, which is assumed to take a second. Only the time that a site spends unreacted is counted, so a rate can exceed that step's. The rate includes the wait for a molecule, so it can't exceed the collisions, and methods that all reach that limit may still differ on the barrier. Tunnelling, other conformers and a weakly bound molecule's free gliding are left out, so the spread isn't the whole error. These are single steps on an ideal face, and not rates of growth.", "celsius": [150, 250, 350, 450], "gas_pressure_Pa": 10, "log10_collisions_with_a_site_per_second": [5.3, 5.2, 5.2, 5.1], "the_whole_molecule": {"vibrations": "calculated", "entropy_of_adsorption_J_per_mol_K_at_250_C_and_1_bar": -78, "desorption": {"log10_prefactor_per_second_at_250_C": 13.1, "arrhenius_activation_energy_eV_at_250_C": {"r²SCAN+rVV10": 0.03, "rev-vdW-DF2": 0.02, "optB88-vdW": 0.06, "HSE06-D3(BJ)": 0.04, "ωB97M-V": 0.05}, "log10_rate_constant_per_second": {"r²SCAN+rVV10": [12.7, 12.8, 12.8, 12.8], "rev-vdW-DF2": [12.9, 12.9, 12.9, 12.9], "optB88-vdW": [12.4, 12.5, 12.6, 12.6], "HSE06-D3(BJ)": [12.6, 12.7, 12.7, 12.8], "ωB97M-V": [12.5, 12.6, 12.7, 12.7], "spread": [0.5, 0.4, 0.3, 0.3]}}, "log10_share_of_sites_taken_if_it_did_not_react": {"r²SCAN+rVV10": [-7.5, -7.6, -7.7, -7.7], "rev-vdW-DF2": [-7.6, -7.7, -7.8, -7.8], "optB88-vdW": [-7.1, -7.3, -7.4, -7.5], "HSE06-D3(BJ)": [-7.3, -7.5, -7.6, -7.6], "ωB97M-V": [-7.2, -7.4, -7.5, -7.6], "spread": [0.5, 0.4, 0.4, 0.3]}}, "reactions": [{"equation": "Mo(MeCp)(CO)(NO)* + H₂ → Mo(MeCp)(CO)(NO)(H₂), which leaves the face", "vibrations": "calculated", "over_its_transition_state_from_the_bound_molecule": {"log10_prefactor_per_second_at_250_C": 10.1, "arrhenius_activation_energy_eV_at_250_C": {"r²SCAN+rVV10": 0.81, "rev-vdW-DF2": 0.89, "optB88-vdW": 0.93, "HSE06-D3(BJ)": 0.88, "ωB97M-V": 0.96}, "log10_rate_constant_per_second": {"r²SCAN+rVV10": [0.4, 2.3, 3.5, 4.4], "rev-vdW-DF2": [-0.5, 1.6, 2.9, 3.9], "optB88-vdW": [-1.0, 1.1, 2.6, 3.6], "HSE06-D3(BJ)": [-0.4, 1.6, 3.0, 3.9], "ωB97M-V": [-1.4, 0.8, 2.3, 3.4], "spread": [1.8, 1.5, 1.2, 1.0]}}, "log10_reverse_rate_constant_per_second": {"r²SCAN+rVV10": [6.0, 7.2, 8.0, 8.6], "rev-vdW-DF2": [5.0, 6.4, 7.3, 8.0], "optB88-vdW": [5.3, 6.6, 7.5, 8.1], "HSE06-D3(BJ)": [4.9, 6.3, 7.2, 7.9], "ωB97M-V": [5.3, 6.6, 7.5, 8.2], "spread": [1.1, 0.9, 0.8, 0.7]}, "desorption_of_its_by_product": {"log10_prefactor_per_second_at_250_C": 19.2, "arrhenius_activation_energy_eV_at_250_C": {"r²SCAN+rVV10": 1.03, "rev-vdW-DF2": 0.85, "optB88-vdW": 1.09, "HSE06-D3(BJ)": 1.06, "ωB97M-V": 1.14}, "log10_rate_constant_per_second": {"r²SCAN+rVV10": [6.9, 9.3, 10.9, 12.0], "rev-vdW-DF2": [9.1, 11.1, 12.4, "at once"], "optB88-vdW": [6.2, 8.8, 10.4, 11.6], "HSE06-D3(BJ)": [6.6, 9.0, 10.7, 11.8], "ωB97M-V": [5.6, 8.2, 10.0, 11.2], "spread": [3.5, 2.9, 2.4, null]}}, "log10_chance_that_a_colliding_molecule_reacts_before_it_leaves": {"r²SCAN+rVV10": [-12.4, -10.5, -9.3, -8.4], "rev-vdW-DF2": [-13.3, -11.4, -10.0, -9.0], "optB88-vdW": [-13.4, -11.4, -10.1, -9.1], "HSE06-D3(BJ)": [-13.0, -11.1, -9.8, -8.8], "ωB97M-V": [-14.0, -11.8, -10.4, -9.3], "spread": [1.6, 1.3, 1.1, 0.9]}, "log10_rate_per_site_per_second_if_it_were_the_only_reaction": {"r²SCAN+rVV10": [-7.1, -5.3, -4.1, -3.3], "rev-vdW-DF2": [-8.1, -6.1, -4.8, -3.9], "optB88-vdW": [-8.2, -6.2, -4.9, -3.9], "HSE06-D3(BJ)": [-7.8, -5.9, -4.6, -3.7], "ωB97M-V": [-8.8, -6.6, -5.2, -4.2], "spread": [1.7, 1.3, 1.1, 0.9]}}, {"equation": "Mo(MeCp)(CO)(NO)* + H₂ → MoH(CO)(NO)* + MeCpH", "vibrations": "calculated", "over_its_transition_state_from_the_bound_molecule": {"log10_prefactor_per_second_at_250_C": 10.6, "log10_rate_constant_per_second": {"r²SCAN+rVV10": [-6.0, -2.8, -0.7, 0.9], "rev-vdW-DF2": [-4.9, -1.9, 0.1, 1.5], "optB88-vdW": [-6.0, -2.8, -0.7, 0.9], "HSE06-D3(BJ)": [-6.4, -3.1, -0.9, 0.7], "ωB97M-V": [-9.0, -5.2, -2.7, -0.9], "spread": [4.1, 3.3, 2.8, 2.4]}}, "log10_rate_per_site_per_second_if_it_were_the_only_reaction": {"r²SCAN+rVV10": [-18.1, -13.2, -10.0, -7.7], "rev-vdW-DF2": [-18.0, -13.1, -9.8, -7.5], "optB88-vdW": [-18.3, -13.4, -10.1, -7.7], "HSE06-D3(BJ)": [-16.9, -12.3, -9.2, -7.2], "ωB97M-V": [-18.3, -13.4, -10.4, -8.5], "spread": [1.4, 1.1, 1.2, 1.3]}}]}, "notes_on_the_results": {"doubts": ["The fragment is taken as given. By r²SCAN+rVV10 at 250 °C and 10 Pa it forms at 10^-4.3 s⁻¹ for each site."]}, "run_times": ["r²SCAN+rVV10 relaxation, with the learned potential PET-MAD choosing the steps, 10 runs (111 to 131 atoms): 63 to 262 s each on 16 vCPUs (AMD EPYC, Intel Xeon).", "r²SCAN+rVV10 single point, with a search for lower electronic states, 19 runs (111 to 131 atoms): 63 to 380 s each on 16 vCPUs (AMD EPYC, Intel Xeon).", "r²SCAN+rVV10 relaxation of a molecule in the DFT code, with the learned potential PET-MAD choosing the steps, 3 runs (2 to 20 atoms): 13 to 208 s each on 8 vCPUs (AMD EPYC, Intel Xeon).", "r²SCAN+rVV10 single point of a molecule in the DFT code, with a search for lower electronic states, 3 runs (2 to 20 atoms): 18 to 244 s each on 8 vCPUs (AMD EPYC, Intel Xeon).", "search for the step's paths with the learned potential PET-MAD and D3(BJ), 2 runs (131 atoms): 3,872 to 5,164 s each on 16 vCPUs (Intel Xeon).", "first guesses at the step's saddles with the learned potential PET-MAD and D3(BJ), 2 runs (131 atoms): 475 to 622 s each on 16 vCPUs (AMD EPYC).", "searches for saddles and their ends with a learned potential, and not DFT, 6 runs (131 atoms): 10 to 388 s each on one shared H100.", "turning groups about their bonds, with no energies, 2 runs: 3 to 5 s each on 4 vCPUs (AMD EPYC).", "checks of the proposed structures with the learned potential PET-MAD and D3(BJ), 2 runs (131 atoms): 908 to 926 s each on 8 vCPUs (AMD EPYC).", "r²SCAN+rVV10 search for saddles and their ends in the DFT code, with the learned potential PET-MAD choosing the steps, 2 runs (131 atoms): 987 to 1,901 s each on 32 vCPUs (AMD EPYC).", "r²SCAN+rVV10 search for saddles and their ends in the DFT code, with the learned potential PET-MAD choosing the steps, 2 runs (131 atoms): 620 to 950 s each on 16 vCPUs (AMD EPYC, Intel Xeon).", "anneals by molecular dynamics, and relaxations with a learned potential, and not DFT, 2 runs (111 to 117 atoms): 70 to 85 s each on one shared H100.", "rev-vdW-DF2 single point of a molecule in the DFT code, with a search for lower electronic states, 3 runs (2 to 20 atoms): 10 to 53 s each on 8 vCPUs (AMD EPYC).", "optB88-vdW single point of a molecule in the DFT code, with a search for lower electronic states, 3 runs (2 to 20 atoms): 10 to 51 s each on 8 vCPUs (AMD EPYC).", "HSE06-D3(BJ) single point of a molecule in the DFT code, with a search for lower electronic states, 2 runs (2 to 14 atoms): 9 to 34 s each on 8 vCPUs (AMD EPYC).", "ωB97M-V single point of a molecule in the DFT code, with a search for lower electronic states, 2 runs (2 to 14 atoms): 25 to 110 s each on 8 vCPUs (AMD EPYC).", "rev-vdW-DF2 single point, with a search for lower electronic states, 2 runs (129 to 131 atoms): 34 to 143 s each on 16 vCPUs (AMD EPYC, Intel Xeon).", "optB88-vdW single point, with a search for lower electronic states, 2 runs (129 to 131 atoms): 35 to 105 s each on 16 vCPUs (AMD EPYC, Intel Xeon).", "HSE06-D3(BJ) single point, with a search for lower electronic states, 2 runs (129 to 131 atoms): 164 to 475 s each on 16 vCPUs (AMD EPYC, Intel Xeon).", "ωB97M-V single point, with a search for lower electronic states, 2 runs (129 to 131 atoms): 528 to 2,379 s each on 16 vCPUs (AMD EPYC, Intel Xeon).", "rev-vdW-DF2 single points on 5 structures in the DFT code, with a search for lower electronic states (131 atoms): 380 s on 16 vCPUs (Intel Xeon).", "optB88-vdW single points on 5 structures in the DFT code, with a search for lower electronic states (131 atoms): 708 s on 16 vCPUs (Intel Xeon).", "HSE06-D3(BJ) single points on 5 structures in the DFT code, with a search for lower electronic states (131 atoms): 2,875 s on 16 vCPUs (Intel Xeon).", "ωB97M-V single points on 5 structures in the DFT code, with a search for lower electronic states (131 atoms): 13,221 s on 16 vCPUs (Intel Xeon).", "HSE06-D3(BJ) single point of a molecule in the DFT code, with a search for lower electronic states (20 atoms): 67 s on 16 vCPUs (Intel Xeon).", "ωB97M-V single point of a molecule in the DFT code, with a search for lower electronic states (20 atoms): 301 s on 16 vCPUs (Intel Xeon).", "rev-vdW-DF2 single points on 4 structures in the DFT code, with a search for lower electronic states (131 atoms): 410 s on 16 vCPUs (Intel Xeon).", "optB88-vdW single points on 4 structures in the DFT code, with a search for lower electronic states (131 atoms): 269 s on 16 vCPUs (AMD EPYC).", "HSE06-D3(BJ) single points on 4 structures in the DFT code, with a search for lower electronic states (131 atoms): 1,102 s on 16 vCPUs (Intel Xeon).", "ωB97M-V single points on 4 structures in the DFT code, with a search for lower electronic states (131 atoms): 6,028 s on 16 vCPUs (Intel Xeon).", "r²SCAN+rVV10 force constants by finite differences in the DFT code, 18 runs (111 to 131 atoms): 83 to 1,571 s each on 16 vCPUs (AMD EPYC, Intel Xeon).", "r²SCAN+rVV10 force constants by finite differences in the DFT code, 3 runs (2 to 20 atoms): 25 to 1,113 s each on 8 vCPUs (AMD EPYC)."]}